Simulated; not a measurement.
{"formula": "Au3Sb", "space_group": "Pm-3m", "property": "orbital make-up of the electronic states", "method": {"name": "r²SCAN, with Löwdin's projections of the states", "program": "our DFT code", "known_error": "In our tests on 61 crystals, our DFT code and VASP agreed within 0.05 eV on a centre and 1 point on a share nine times in ten, but another choice of orbitals often changes a share by 10 to 60% of itself, and typically moves a centre by 0.1 eV, or by 0.3 for an early metal's d and 0.7 for a metal's p."}, "notes": ["Our DFT code projects the states on free atoms' orbitals, made orthogonal by Löwdin's method, and our own script averages over energy, so counts and shares are approximate.", "A shell's centre is the mean energy of the middle 80% of its filled states, over all its element's atoms, and its marks are the means around their 10% and 90% points. Its count includes its share of the bonds, so a formally empty shell has one too.", "Energies are from the Fermi level, and states are counted down to −12 eV, or −17 for Sb 5s and Sb 5p. A shell may have gaps between its marks, so its centre is a mean and needn't be a level. Weight in a distant band can pull a mark far out, and the centre too.", "Densities of states are of both spins, and are converged to about 5%, except beside narrow peaks and in dips. Those at the Fermi level are averaged over about 0.1 eV, so beside a steep edge they take in its tail.", "The rest of the states lies in shells that aren't named, such as most elements' outer s, or in no orbital, as between the atoms. Most metals' empty p shells aren't projected on, so their neighbours' counts and shares take in part of that weight.", "These states are calculated without spin–orbit coupling, which would split Au 5d and Sb 5p."], "values": {"filled_shells": {"Au 5d": {"electrons_per_atom": 9.7, "centre_eV": -4.49, "lower_mark_eV": -6.2, "upper_mark_eV": -2.7}, "Sb 5s": {"electrons_per_atom": 1.9, "centre_eV": -9.36, "lower_mark_eV": -11.5, "upper_mark_eV": -2.3}, "Sb 5p": {"electrons_per_atom": 3.4, "centre_eV": -4.25, "lower_mark_eV": -7.3, "upper_mark_eV": -0.7}}, "states_at_the_fermi_level_per_eV_per_atom": 0.31, "mean_states_per_eV_per_atom_in_ranges_from_the_fermi_level": {"−1.5 to 0 eV": 0.4, "−0.3 to 0 eV": 0.31, "0 to 0.3 eV": 0.3, "0 to 1.5 eV": 0.35}, "shares_at_the_fermi_level_percent": {"Sb 5p": 39, "Au 5d": 20, "Sb 5s": 4, "the rest": 37}, "states_at_the_fermi_level_per_eV_per_atom_of_its_element": {"Au 5d": 0.081, "Sb 5s": 0.053, "Sb 5p": 0.48}}, "structure": {"cell": {"a": 4.269}, "sites": [["Au", "3c", 0, 0.5, 0.5], ["Sb", "1a", 0, 0, 0]], "relaxed_in": "r²SCAN", "starting_structure": "a calculated one from the Alexandria database"}, "ground_state": {"method": "r²SCAN", "program": "our DFT code", "energy_above_hull_meV_per_atom": 144, "magnetic_order": "none"}, "notes_on_the_results": {"notes": ["Within 1.5 eV of the Fermi level the density of states, per eV and atom and averaged over about 0.1 eV, is highest (0.91) at the lower end of that range. Within 1.5 eV of the Fermi level it is lowest (0.26) at +0.55 eV.", "The remaining notes are on the crystal's structure and ground state.", "Another structure of this formula, one from Alexandria in space group Pnma, lies 74 meV per atom below the crystal."]}, "run_times": {"this_property": ["Our DFT code, r²SCAN single point with density of states (4 atoms, 8×8×8 k-mesh, 15×15×15 k-mesh for the density of states): 13 s on 4 vCPUs (Intel Xeon)."]}}